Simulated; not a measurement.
{"formula": "(NH4)2SnCl6", "space_group": "Fm-3m", "property": "refractive index and optical absorption", "method": {"name": "r²SCAN+rVV10 by independent particles, moved to HSE06's gap, without excitons, local fields, phonons or spin–orbit coupling", "program": "dft", "known_error": "In our tests on three crystals of molecules or rare-gas atoms the refractive index was 6 to 9% too high, partly because their relaxed cells are denser than the measured ones."}, "notes": ["The onsets rest on HSE06's gap, which is too narrow in such crystals, and leave out excitons, which lower a real edge and so take back much of that error, or reverse it. In our two tests, that gap lay 0.3 and 0.4 eV above the measured edge of absorption.", "The remaining notes are on the crystal's structure and ground state.", "In a crystal of molecules, the gap in r²SCAN+rVV10 was typically 35 to 45% narrower than by G₀W₀ in our tests."], "caution": "The crystal's structure or ground state is in some doubt; see the notes after the results.", "structure": {"cell": {"a": 9.921}, "sites": [["N", "8c", 0.25, 0.25, 0.25], ["H", "32f", 0.3097, 0.3097, 0.3097], ["Sn", "4a", 0, 0, 0], ["Cl", "24e", 0.2462, 0, 0]], "relaxed_in": "r²SCAN+rVV10", "starting_structure": "a measured one from the Crystallography Open Database"}, "values": {"refractive_index_at_long_wavelengths": 1.76, "electronic_permittivity": 3.1, "refractive_index_at_589_nm": 1.79, "abbe_number": 34, "onset_of_direct_absorption_at_1_per_μm_eV": 4.14, "onset_above_band_gap_eV": 0.5, "onset_of_direct_absorption_at_10_per_μm_eV": 4.95, "direct_absorption_at_589_nm_per_μm": 0, "efficiency_of_an_ideal_solar_cell_0.5_μm_thick_by_direct_absorption_percent": 0.0}, "measured": ["The measured refractive index is 1.688, in white light, by immersion in oils, on a powder (Swanson et al., NBS Circular 539, 1955).", "An index that is measured with visible or near-infrared light lies above its long-wavelength limit, and the more so the nearer the light is to the gap.", "Measured: refractive index 1.69 (at 589 nm).", "Measured: refractive index 1.678 (single crystal, at 589 nm)."], "ground_state": {"method": "r²SCAN+rVV10", "program": "dft", "energy_above_hull_meV_per_atom": 0, "magnetic_order": "none"}, "notes_on_the_results": {"notes": ["Every transition is moved up by 0.86 eV, which makes the least direct gap 3.64 eV, as in HSE06. That is also its band gap.", "The transition across r²SCAN+rVV10's least direct gap, at Γ, is forbidden or nearly so: its Kane energy 2|p|²/m is under 0.01 eV. The first transition at that point whose mean Kane energy is 1 eV or more lies 0.49 eV higher.", "Direct absorption that is under 1 per μm, but can still matter in a thick piece, begins at the least direct gap of 3.64 eV.", "Up to 11 eV, the mean ε₂, smoothed by 0.1 eV, has peaks of 1.0 at 5.2 eV, 4.0 at 8.0 eV and 7.4 at 10.3 eV.", "The remaining notes are on the crystal's structure and ground state.", "Learned potentials relaxed some other structures of this formula and put them higher, and DFT didn't calculate them, so one may still be lower."]}, "run_times": {"this_property": ["HSE06 single point (17 atoms, 4×4×4 k-mesh): 11 s on 16 vCPUs (AMD EPYC).", "r²SCAN+rVV10 single point with independent-particle optics (17 atoms, 4×4×4 k-mesh, 90 bands, k·p interpolation between the k-points): 25 s on 4 vCPUs (AMD EPYC).", "r²SCAN+rVV10 single point with independent-particle optics (17 atoms, 4×4×4 k-mesh, 1 k-point for the optics, 28 empty bands): 16 s on 4 vCPUs (AMD EPYC).", "Together these used 5.7 vCPU-minutes."]}}